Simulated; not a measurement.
{"formula": "Tl5InCl6", "space_group": "C2/m", "property": "band gap", "method": {"name": "HSE06, without phonons or spin–orbit coupling, but for the values that name the coupling", "program": "dft", "known_error": "In our tests on ten halides of Tl or Pb, HSE06 without spin–orbit coupling missed the measured gap by 0.3 eV on average, either way."}, "notes": ["The change that spin–orbit coupling makes to the gap is from HSE06 made self-consistent with it.", "In our tests on five halides of Tl or Pb, HSE06's gap with the coupling was 0.4 to 1.0 eV narrower than the measured one.", "Coordinates of k are in the reciprocal axes of the conventional cell."], "values": {"band_gap_eV": 2.67, "gap_type": "direct", "valence_top_at": "Γ", "conduction_bottom_at": "Γ", "least_direct_gap_eV": 2.67, "band_gap_with_spin_orbit_eV": 2.49, "least_direct_gap_with_spin_orbit_eV": 2.49}, "structure": {"cell": {"a": 7.784, "b": 13.482, "c": 7.787, "beta": 109.47}, "sites": [["Tl", "2a", 0, 0, 0], ["Tl", "4g", 0, 0.3325, 0], ["Tl", "4h", 0, 0.1663, 0.5], ["In", "2d", 0, 0.5, 0.5], ["Cl", "4i", 0.2519, 0, 0.7504], ["Cl", "8j", 0.2486, 0.3341, 0.7487]], "relaxed_in": "r²SCAN+rVV10", "starting_structure": "a calculated one from the Alexandria database"}, "ground_state": {"method": "r²SCAN+rVV10", "program": "dft", "energy_above_hull_meV_per_atom": 55, "band_gap_eV": 2.15, "band_gap_with_spin_orbit_eV": 1.98, "magnetic_order": "none"}, "notes_on_the_results": {"notes": ["The conduction bands are as low at the zone-boundary point k = (0, 1, 0), to within 0.01 eV."]}, "run_times": {"this_property": ["HSE06 single point with band energies, 2 runs (12 atoms): 21 s (12 k-points, bands at 1 k-point) and 25 s (3×3×3 k-mesh, bands at 2 k-points) on 16 vCPUs (Intel Xeon).", "HSE06+SOC single point with band energies (12 atoms, 12 k-points, bands at 1 k-point): 1.7 min on 16 vCPUs (Intel Xeon).", "Together these used 39 vCPU-minutes."]}}